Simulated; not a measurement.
{"formula": "Sr2CaF7", "space_group": "C2/m", "property": "electric field gradients and quadrupole couplings", "method": {"name": "r²SCAN", "program": "dft", "known_error": "In our tests on 74 crystals, none a known magnet or with a U, 83 quadrupole couplings lay typically 10% from the measured ones, but small ones can be far off, and in four salts with nearly degenerate d orbitals Fe's Mössbauer splittings were mostly 1.6 to 3 times too large."}, "notes": ["The gradients are for atoms at rest. Vzz is the tensor's principal value of largest size. A coupling is the size of eQVzz/h, for the isotope's tabulated quadrupole moment Q (Stone, IAEA, INDC(NDS)-0833, 2021). A site's number counts its element's sites in the structure's order.", "The gradients are those of the magnetic state, whose order, uneven filling of the orbitals or slight distortion can give a site a gradient or an asymmetry that the structure's symmetry forbids. Where it makes a site's atoms differ, the largest is given. An NQR line leaves out the hyperfine field of that order, which would split it.", "The remaining notes are on the crystal's structure and ground state.", "Where the moments lie on non-metals, the gap in r²SCAN can be far narrower than a hybrid functional's.", "r²SCAN can choose the wrong magnetic order, or give one to a crystal that really has none."], "caution": "Some of these results are doubtful; see the notes after them.", "structure": {"cell": {"a": 7.019, "b": 4.021, "c": 9.998, "beta": 92.13}, "sites": [["Sr", "4i", 0.3182, 0, 0.6769], ["Ca", "2a", 0, 0, 0], ["F", "2c", 0, 0, 0.5], ["F", "4i", 0.0111, 0, 0.2298], ["F", "4i", 0.3297, 0, 0.927], ["F", "4i", 0.3533, 0, 0.4076]], "relaxed_in": "r²SCAN", "starting_structure": "a calculated one from the Alexandria database"}, "values": {"sites": {"Sr": {"Vzz_1e21_V_per_m2": 1.5, "asymmetry": 0.63, "isotope": "87Sr", "quadrupole_coupling_size_MHz": 11.0, "highest_NQR_line_MHz": 1.78}, "Ca": {"Vzz_1e21_V_per_m2": -1.67, "asymmetry": 0.13, "Vzz_axis": "along c (towards a neighbouring F)", "isotope": "43Ca", "quadrupole_coupling_size_MHz": 1.65, "highest_NQR_line_MHz": 0.353}, "F1": {"Vzz_1e21_V_per_m2": 35.5, "asymmetry": 0.02}, "F2": {"Vzz_1e21_V_per_m2": -0.79, "asymmetry": 0.08}, "F3": {"Vzz_1e21_V_per_m2": -0.35, "asymmetry": 0.19}, "F4": {"Vzz_1e21_V_per_m2": -3.69, "asymmetry": 0.82}}}, "ground_state": {"method": "r²SCAN", "program": "dft", "energy_above_hull_meV_per_atom": 65, "magnetic_order": "ferromagnetic", "kind_of_order_is_decided_in_this_method": false}, "notes_on_the_results": {"notes": ["Where the asymmetry is near 1, Vzz's sign and axis say little.", "The remaining notes are on the crystal's structure and ground state.", "The crystal's relaxation began in space group R-3m with 10 atoms in the primitive cell, and didn't keep that symmetry.", "The magnetic order is undecided, since the lowest states are too close to rank with confidence."]}, "run_times": {"this_property": ["r²SCAN single point with electric field gradients (20 atoms, 256 k-points, spin-polarised): 42 s on 16 vCPUs (AMD EPYC)."]}}